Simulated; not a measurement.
{"formula": "MoNi5Pt6", "space_group": "Cmmm", "property": "magnetic moments under pressure", "method": {"name": "r²SCAN, from cells of slightly less and more volume with the shape and atoms relaxed, at 0 K", "program": "dft", "known_error": "In our tests of r²SCAN on three strongly magnetic metals, the net moment's fall with pressure was within 12% of the measured one in two of them, but three times too small in YFe₂, and in 29 crystals whose d ln m/d ln V was 1 or more, another meta-GGA found no magnetic order in half, and typically differed by a factor of two in the rest."}, "notes": ["The values leave out spin–orbit coupling.", "The remaining notes are on the crystal's structure and ground state.", "r²SCAN can give a metal moments that are too large, or that the real one lacks, and can choose the wrong order."], "caution": "Some of these results are doubtful; see the notes after them.", "structure": {"cell": {"a": 3.821, "b": 11.468, "c": 7.358}, "sites": [["Mo", "2a", 0, 0, 0], ["Ni", "2d", 0, 0, 0.5], ["Ni", "4i", 0, 0.3372, 0], ["Ni", "4j", 0, 0.3377, 0.5], ["Pt", "4l", 0, 0.5, 0.2489], ["Pt", "8n", 0, 0.168, 0.2532]], "relaxed_in": "r²SCAN", "starting_structure": "a calculated one from the Open Quantum Materials Database"}, "values": {"log_moment_slope_with_log_volume": 2.08, "hydrostatic_bulk_modulus_GPa": 242}, "ground_state": {"method": "r²SCAN", "program": "dft", "energy_above_hull_meV_per_atom": 13, "magnetic_order": "ferromagnetic"}, "notes_on_the_results": {"notes": ["With 2% less and more volume (steps of 0.02 in ln V), and the shape and atoms relaxed, in the same magnetic order, the pressure changes by +5.10 and −4.59 GPa, which is a bulk modulus of 242 GPa. Each 1% of volume changes a by 0.30%, b by 0.30% and c by 0.40%.", "The integral of the spin density's size, which is 0.44 μB per atom, changes by −4.27% when squeezed and by +4.06% when stretched, so d ln m/d ln V is 2.08. The net moment changes by −0.155 and +0.143 μB per formula unit.", "Its elastic constants didn't settle whether the structure is mechanically stable, and these results are for it with its symmetry kept."]}, "run_times": {"this_property": ["r²SCAN relaxation in a fixed cell, 6 runs (12 atoms, 540 k-points, spin-polarised): from 40 s (2 steps) to 84 s (4 steps) on 16 vCPUs (Intel Xeon), summing to 6.2 min."]}}